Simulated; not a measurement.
{"material": "amorphous Si₈₂Al₁₈ oxynitride with 22% N", "family": "silicate, aluminate and oxynitride glasses", "design": {"Al": 18, "Mg": 0, "Sr": 0, "La": 0, "Y": 0, "Sc": 0, "Ta": 0, "Ti": 0, "nitrogen": 22}, "nominal_atomic_percent": {"Si": 30.14, "Al": 6.62, "O": 49.33, "N": 13.91}, "method": "A learned potential (a NEP fitted to r²SCAN) cooled 16 melts of about 399 atoms from 4086 K at 7 K/ps in LAMMPS. Anions were kept from pairing in the melts, and any percentage of N in the name is of the anions. The densities and neighbours are the potential's, at 300 K, over the 16 that stayed amorphous. The mean coordination counts the anions around a cation, which lie within 2.4 Å of Al and 2.1 Å of Si, or 0.1 Å more for nitrogen. The neighbours are counted in the same way. The rest are means over small cells, which the potential quenched faster. r²SCAN in the DFT code relaxed the atoms without spin, in a cell whose volume the potential had set, and HSE06 was run on the result. A gap lies between a cell's highest filled and lowest empty levels at Γ, so tail and defect states count. The formation energy is from the elements' crystals and O₂ and N₂ molecules, with no correction. The quench is many orders of magnitude faster than any real melt's, and the glass has no hydrogen or pores, so a deposited film may be denser or lighter. This composition may crystallise, unmix or lose nitrogen when it is really melted.", "check_against_measurements": {"summary": "This method's density was compared with 56 measurements on bulk silicate, aluminate and oxynitride glasses, of which 23 were new after the potential's last refit. It was 4% low on average and 11% low at worst, in the only glass with Ta, and a change between two glasses was off by 3.7% (root mean square). Only one glass had Ti, and every one with nitrogen also had Mg, Sr, Sc, Y or La. The number density is the same quantity over the known mean mass, so it has the same errors. No deposited film was compared, and nor was any gap, formation energy or coordination number.", "properties": {"density": {"bar": "met", "least_change_taken_as_resolved": "8%"}, "number density": {"bar": "met", "least_change_taken_as_resolved": "8%"}}}, "density_g_per_cm3": {"mean": 2.509, "standard_error": 0.009}, "atoms_per_nm3": {"mean": 75.219, "standard_error": 0.284}, "mean_coordination": {"mean": 4.02, "standard_error": 0.004}, "formation_energy_ev_per_atom": {"mean": -2.456, "standard_error": 0.009}, "r2scan_gap_ev": {"mean": 4.168, "standard_error": 0.164}, "hse06_gap_ev": {"mean": 5.149, "standard_error": 0.172}, "each_glass_density_g_per_cm3": [2.469, 2.533, 2.49, 2.579, 2.515, 2.546, 2.467, 2.565, 2.54, 2.548, 2.471, 2.459, 2.502, 2.476, 2.493, 2.496], "neighbours": {"Al": {"O": {"number": 3.061, "distance_angstrom": 1.808}, "N": {"number": 1.045, "distance_angstrom": 1.896}}, "Si": {"O": {"number": 2.829, "distance_angstrom": 1.637}, "N": {"number": 1.173, "distance_angstrom": 1.731}}}, "small_cells": {"asked": 6, "relaxed": 6, "with_hse06": 6, "whose_relaxation_ended_early": 0, "with_crystalline_order": 0}, "run_times": ["a learned potential's quench at 7 K/ps in LAMMPS, 4 melts to a run, 4 runs (400 atoms): 2,938 to 5,329 s each on 4 vCPUs (AMD EPYC, Intel Xeon).", "a learned potential's quench of 6 small cells in LAMMPS (79 atoms): 406 s on 4 vCPUs (AMD EPYC).", "r²SCAN relaxation, 6 runs (79 to 84 atoms): 17 to 74 s each on 16 vCPUs (AMD EPYC, Intel Xeon).", "r²SCAN single point, 6 runs (79 to 84 atoms): 6 to 12 s each on 16 vCPUs (AMD EPYC, Intel Xeon).", "HSE06 single point, 6 runs (79 to 84 atoms): 13 to 37 s each on 16 vCPUs (AMD EPYC, Intel Xeon)."]}